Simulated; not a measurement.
{"step": "Al(CH3CH(CH2)CH3)(acac)* → Al(CH3CH(CH2)CH3)* + acac*", "abbreviations": {"CH3CH(CH2)CH3": "isobutyl, C4H9", "acac": "acetylacetonate, C5H7O2"}, "face": "IrAl(110)", "about": "Part of a network of reactions for the thermal atomic layer deposition of IrAl on itself. The slab was cut from the crystal at rev-vdW-DF2's lattice (a = 3.006 Å), and is 6.5 Å thick, with its lowest 50% of atoms held and Al and Ir outermost. In rev-vdW-DF2 it had the lowest surface energy, by only 1 to 3%, of 8 endings of 5 low-index faces that aren't polar, each in its smallest cell, at chemical potentials midway between those of the film's equilibria with its two neighbouring solids. In rev-vdW-DF2's tests of this slab with Cl, CO and an adatom, a finer k-mesh than the energies' moved an energy of adsorption by up to 0.04 eV (2.2%), a wider cell (where the site was the same) by 0.02 eV (1.0%), and more held layers by 0.08 eV (4.1%), where the percentages are of those energies' mean size.", "method": "Plane-wave PAW DFT in our DFT code. rev-vdW-DF2 made the structures and vibrations, from starts that learned potentials proposed, and r²SCAN+rVV10, optB88-vdW and RPBE are single points on those structures. optB88-vdW is close kin to rev-vdW-DF2, so their agreement shows little, and RPBE has no dispersion, so it binds large fragments too weakly. A star marks what is adsorbed. Each fragment is alone in its cell on a clean face, where a film that grows is crowded and rough. Energies are electronic, with no zero-point energy unless they say so. The slab is Al56Ir56, with its lowest 56 atoms held, in a cell of 1.79 nm² by 25 Å, with a dipole correction. Its k-mesh is 2×2 shifted for structures and 2×2 shifted for energies, which are extrapolated from a Gaussian smearing of 0.2 eV. Each energy had a search for lower electronic states. rev-vdW-DF2's also tested for a magnet, and the other methods have spin only where it found one. Wavenumbers are with the slab held still, so by the reduced mass the stretch of a bond to one of its atoms is too low, by up to about half where that atom is much the lighter. Reactants and products are each at their lowest found, and apart, from runs that aren't among those timed here. Atoms count as bonded within 1.22 times the sum of their covalent radii plus 0.1 Å, and hollows of different stacking aren't told apart.", "search": "The learned potential PET-MAD began 32 scans, and refined the lowest, which it also tried at 24 other places. Another learned potential climbed from 32 copies of the lowest tops. DFT tried 4 of the lowest paths, and a lower one may exist. Moves between sites and conformers are taken to be faster than the step. One calculator jumped between all these structures, which is the likely cause of any warning on its trajectory's energy.", "known_errors": ["Against 15 barriers of small molecules on Ru, Rh, Ir and NiAl, derived from measurements (three are those of functionals that match molecular beams, one of them RPBE), the mean absolute error was 0.41 eV (46% of the mean size) in rev-vdW-DF2, 0.50 (55%) in r²SCAN+rVV10, 0.35 (39%) in optB88-vdW and 0.16 (18%) in RPBE. On average rev-vdW-DF2 put the 7 from the gas 0.56 eV (77%) too low, the 5 splittings on the surface 0.29 eV (31%) too low and the 3 recombinations 0.28 eV (22%) too high. In rev-vdW-DF2, 29 differences between them of over 0.2 eV (0.87 on average) were 58% off, and 86% had the right sign. So rev-vdW-DF2 missed our pass mark (0.2 eV and 25%, with differences under 50% off and 85% right in sign). RPBE met it. Trends between faces are barely tested. No measured case had a halogen, a precursor or a large ligand, or was on Mo or a silicide.", "In all 26 whole reactions that were checked against tabulated enthalpies (of metal halides, carbonyls and RuO₄), all four methods put the way from the gaseous precursor to the film too far uphill, by a mean 1.6 to 1.9 eV a molecule (47% to 57% of the mean size). Their spread doesn't show this error, and how it's shared among the steps is unknown.", "A random 162 steps were searched again on PET-MAD alone, about three times as hard and from another seed. In rev-vdW-DF2 its top was over 0.1 eV lower (about 14% of a typical barrier) in 24, and that much higher in 11. Only 10 of the lower ones were converged saddles that lead to the products, and those were at most 0.5 eV lower.", "As a test of the program alone, VASP made r²SCAN+rVV10 single points on the same structures for 1099 steps of smaller fragments without spin. Its barriers differed from our DFT code's by a mean 0.004 eV (0.6% of their mean size), and by at most 0.03."], "outcome": "The top is a saddle that was converged on DFT's forces, with a negative curvature along its mode. DFT relaxations from its two sides gave the structures before and after it. Those could stop at 0.05 eV/Å, so either may be a shelf and no true minimum.", "top_above_the_reactants_eV": {"rev-vdW-DF2": 1.38, "r²SCAN+rVV10": 1.58, "optB88-vdW": 1.28, "RPBE": 1.25, "range": "0.33 eV, 24% of their mean size (0.30 eV without RPBE)"}, "reaction_energy_eV": {"rev-vdW-DF2": 0.91, "r²SCAN+rVV10": 0.95, "optB88-vdW": 1.0, "RPBE": 0.54, "range": "0.46 eV, 54% of their mean size (0.09 eV without RPBE)", "signs": "agree"}, "rates": {"about": "By transition-state theory, at kT/h over the highest in free energy of the top and the two sides, with no tunnelling, diffusion or count of equivalent paths. Where two fragments meet, a constant is per site, and is to be multiplied by both coverages. The adsorbate's atoms vibrate harmonically on a rigid slab, with imaginary modes and those under 50 cm⁻¹ raised to that, which understates the entropy of what is loosely bound.", "°C": [200, 300, 400], "forward": {"rev-vdW-DF2_zero_point_change_to_the_top_eV": -0.02, "rev-vdW-DF2_prefactor_over_the_top_at_300_°C_per_s": "1.0e+13", "log10_rate_constant_per_s": {"rev-vdW-DF2": [-1.5, 1.1, 2.9], "r²SCAN+rVV10": [-3.6, -0.6, 1.4], "optB88-vdW": [-0.4, 2.0, 3.7], "RPBE": [-0.1, 2.2, 3.8], "range": [3.5, 2.8, 2.4], "range_without_RPBE": [3.2, 2.6, 2.3]}}, "backward": {"rev-vdW-DF2_zero_point_change_to_the_top_eV": 0.0, "rev-vdW-DF2_prefactor_over_the_top_at_300_°C_per_s": "5.5e+11", "log10_rate_constant_per_s": {"rev-vdW-DF2": [6.7, 7.6, 8.2], "r²SCAN+rVV10": [5.1, 6.2, 7.0], "optB88-vdW": [8.8, 9.3, 9.7], "RPBE": [4.2, 5.5, 6.4], "range": [4.6, 3.8, 3.3], "range_without_RPBE": [3.7, 3.1, 2.7]}}}, "in_rev-vdW-DF2": {"apart": {"Al(CH3CH(CH2)CH3)(acac)*": "Al to 2 Al and 1 Ir; C to 1 Ir (×3); O to 1 Al (×2)", "Al(CH3CH(CH2)CH3)*": "Al to 2 Al and 2 Ir", "acac*": "C to 1 Ir (×2); O to 1 Al and 1 Ir; O to 1 Al"}, "along_the_path": {"before": {"eV_against_the_top_on_the_structures_mesh": -0.05, "parting_Al1–O20_Å": 2.19, "bonded": "Al to 2 Al and 2 Ir; C to 1 Ir (×3); O to 1 Al; O to 2 Al"}, "top": {"eV_against_the_top_on_the_structures_mesh": 0.0, "parting_Al1–O20_Å": 2.82, "bonded": "Al to 2 Al and 2 Ir; C to 1 Ir (×2); O to 1 Al; O to 2 Al"}, "after": {"eV_against_the_top_on_the_structures_mesh": -0.05, "parting_Al1–O20_Å": 3.05, "bonded": "Al to 2 Al and 2 Ir; C to 1 Ir (×3); O to 1 Al; O to 2 Al"}}, "at_the_top": {"bonds_to_the_slab_Å": {"Al1–Ir(s)": [2.47, 2.49], "Al1–Al(s)": [2.89, 2.96], "C19–Ir(s)": [2.2], "O20–Al(s)": [1.8], "C23–Ir(s)": [2.11], "O28–Al(s)": [1.86, 2.0]}, "own_bonds_Å": {"Al1–C2": 1.97, "C2–C5": 1.54, "C5–C7": 1.53, "C5–C11": 1.53, "C15–C19": 1.52, "C19–O20": 1.39, "C19–C21": 1.46, "C21–C23": 1.46, "C23–C24": 1.52, "C23–O28": 1.44}, "bader_charge_e": -0.64, "bader_charges_e": {"Al1": 1.95, "C2": -0.69, "C5": 0.09, "C7": 0.01, "C11": 0.02, "C15": 0.04, "C19": 0.45, "O20": -1.33, "C21": -0.11, "C23": 0.33, "C24": 0.04, "O28": -1.39}, "work_function_eV": {"clean": 5.18, "with_it": 4.61}, "d_band_centre_of_the_bonded_atoms_when_clean_eV": -1.7, "largest_move_of_a_slab_atom_Å": 1.38, "wavenumbers_cm-1": "21 42 53 65 94 104 155 175 181 190 201 206 239 247 256 262 269 272 285 289 341 346 363 386 465 489 491 531 585 604 645 694 748 789 815 901 919 941 942 947 991 996 1001 1010 1025 1031 1128 1152 1163 1179 1185 1217 1289 1316 1347 1349 1352 1363 1364 1387 1419 1421 1422 1424 1432 1438 1448 1453 2876 2901 2907 2908 2913 2920 2950 2975 2981 2983 2995 2997 3003 3016 3027 3042", "structure_Å": "Al1 0.00 0.00 1.82; C2 0.15 -0.20 3.78; H3 0.37 0.81 4.18; H4 1.07 -0.80 3.95; C5 -1.04 -0.83 4.53; H6 -0.79 -0.85 5.61; C7 -1.28 -2.28 4.08; H8 -1.60 -2.31 3.03; H9 -0.38 -2.89 4.18; H10 -2.08 -2.75 4.68; C11 -2.31 0.01 4.37; H12 -2.61 0.05 3.31; H13 -2.15 1.04 4.72; H14 -3.15 -0.42 4.93; C15 -1.77 3.79 2.98; H16 -1.36 3.70 4.00; H17 -2.42 4.66 2.93; H18 -2.37 2.89 2.77; C19 -0.61 3.89 2.00; O20 0.24 2.79 2.12; C21 0.04 5.20 1.91; H22 -0.56 6.01 2.34; C23 1.46 5.51 1.86; C24 1.97 6.47 2.91; H25 1.31 7.35 3.00; H26 2.98 6.83 2.66; H27 2.01 5.96 3.89; O28 2.38 4.41 1.72; Al(s) -1.21 1.73 -0.14; Al(s) 1.26 -1.89 -0.07; Ir(s) 1.28 0.68 -0.17; Ir(s) -1.22 -0.93 -0.14; Ir(s) -1.29 4.34 -0.05; Al(s) 1.74 2.76 1.13; Ir(s) 1.14 6.21 -0.11; Al(s) 3.51 4.97 0.16"}}, "notes": ["Whatever has over nine atoms other than H is in a wider cell than the rest. Each energy is taken against its own cell's clean slab."], "doubts": ["Some of these results are doubtful; see the notes after them."], "notes_on_the_results": {"doubts": ["On a rigid slab the saddle has no imaginary mode, so its lowest one is left out of the rates.", "The top moves an atom of the slab by 1.38 Å, so it doesn't simply lie on the face as that was cut."]}, "run_times": ["a search for a fragment's poses with the learned potential PET-MAD (140 atoms): 1,701 s on 16 vCPUs (Intel Xeon).", "a search for a step's saddles with the learned potential PET-MAD (140 atoms): 2,323 s on 16 vCPUs (AMD EPYC).", "rev-vdW-DF2 search for a saddle and its ends in our DFT code, with the learned potential PET-MAD choosing the steps, 2 runs (140 atoms): 702 to 1,824 s each on 16 vCPUs (AMD EPYC).", "rev-vdW-DF2 relaxation of a slab in our DFT code (112 atoms): 81 s on 16 vCPUs (AMD EPYC).", "rev-vdW-DF2 single point on a slab in our DFT code, with a search for lower electronic states, 3 runs (112 to 140 atoms): 57 to 543 s each on 16 vCPUs (AMD EPYC).", "r²SCAN+rVV10 single point on a slab in our DFT code, with a search for lower electronic states, 2 runs (112 to 140 atoms): 171 to 245 s each on 16 vCPUs (AMD EPYC).", "optB88-vdW single point on a slab in our DFT code, with a search for lower electronic states, 2 runs (112 to 140 atoms): 75 to 132 s each on 16 vCPUs (AMD EPYC, Intel Xeon).", "RPBE single point on a slab in our DFT code, with a search for lower electronic states, 2 runs (112 to 140 atoms): 50 to 61 s each on 16 vCPUs (AMD EPYC, Intel Xeon).", "searches for saddles and their ends with a learned potential, and not DFT (140 atoms): 36 s on one shared H100.", "rev-vdW-DF2 force constants of an adsorbate by finite differences in our DFT code, 5 runs (140 atoms): 1,008 to 3,352 s each on 16 vCPUs (AMD EPYC, Intel Xeon)."]}